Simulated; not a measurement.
{"material": "amorphous Si₀.₆Ge₀.₄O₂ on monolayer MoSe₂", "family": "amorphous insulators on monolayer channels", "design": {"channel": "MoSe2", "host": "Si", "guest": "Ge", "share": 0.4, "nitrogen": 0}, "what": "one periodic stack of amorphous Si₀.₆Ge₀.₄O₂ and monolayer MoSe₂, with two interfaces", "formula": "Mo12Ge18H8O94Se24Si27", "method": "A stack is periodic, with one perfect trigonal prismatic sheet of 12 formula units between the two faces of a film of the insulator. The film was melted and quenched alone by the learned potential PET-MAD, with every mass set to 25 u, and four hydrogens on each face, which extra anions balance (two H₂O in an oxide). Restraints kept it within 21 Å, the anions apart, and each hydrogen on an anion near its face. That potential, with D3's dispersion, laid the sheet on the film and set the stack's height. Then r²SCAN+rVV10 relaxed its atoms for up to about eight steps at Γ, and r²SCAN at one other k-point lined up the sheet and the film's middle by the potentials at their atoms. The insulator's edges are medians over 6 cells of the glass alone, which PET-MAD quenched and r²SCAN relaxed. They are from PBE0 with 1/ε∞ of exact exchange, in one snapshot of PET-MAD's zero-point and 300 K vibrations. The sheet is cut from the 2H crystal, as r²SCAN+rVV10 relaxes that. Its edges are the free sheet's in HSE06, each moved as spin–orbit coupling moves r²SCAN's. The code is our DFT code, but for the crystal, the spin–orbit shifts and the glass's ε∞, which are VASP's. VASP is version 6.6.1, in our patched build r9 for the channel, and its unpatched build for the permittivity. Stacks and cells of the glass are tested by their structures, with limits of our own, and those that fail are left out of the means. A stack fails if its film flew apart in the melt, if its film is polarised, if it holds a molecule of N₂, or if it partly crystallised. A cell of the glass fails for either of the last two reasons, and also counts as partly crystallised if neighbouring cations' bond-order vectors q₆ overlap by over 0.5 on average. One with a bond between two anions is also run in r²SCAN on 2×2×2 k-points, and fails unless it has a gap of at least 0.5 eV there. Any that fail several tests are counted under only one. The method's own check against measurements was made without these tests. A film counts as polarised if its ions' formal charges, such as −2 for O, add up to a dipole of over 15 e Å, or if its potential varies by over 1 eV with depth. That potential is r²SCAN's at the atoms, less the bulk glass's, averaged over each of six layers 3 Å deep, and without the part that the two surfaces share in the median of this design's films.", "check_against_measurements": {"summary": "This method failed its check, against 20 barriers for holes by photoemission on MoS₂ and WS₂ of one or more layers. A change of insulator was 1.31 eV off (root mean square), where 0.5 was allowed and predicting no change gives 1.28. The values were 1.0 eV off, and the worst, one each of TiO₂ and ZnO, 2.5 eV. Three changes of channel on silica were 0.95 eV off, against 0.57. Six conduction edges by internal photoemission were from 0.4 eV too low to 1.4 eV too high. These figures are from before hydrogen was tethered to the anions in the melt. The channel's gap, which the barrier for electrons subtracts, is unchecked, as are the density, the permittivity and the bonds.", "properties": {}}, "caveats": ["A stack has a gap if r²SCAN gives it over 0.3 eV at its one k-point. The others are averaged in, and the mean is unsound if they are the majority.", "By our own rule, a cell is partly crystallised if its cations' strongest Bragg peak is over half a perfect crystal's. Glassy ones have 0.15 to 0.4 of it, and some lie between.", "The hybrid's gaps of these glasses can miss those of real films by about 2 eV either way. Silica's is 9.9 eV against a measured 8.9 (Afanas'ev and Stesmans, 2000).", "The quick quench leaves defects in some films, such as molecules of water, or silicon with under four anions."], "caution": "Some of these results are doubtful; see the notes after them.", "this_stack": {"electron_barrier_ev": 1.261, "hole_barrier_ev": 5.482, "r2scan_gap_at_one_k_point_ev": 1.929}, "mean_of_all_stacks": {"electron_barrier_ev": 1.373, "hole_barrier_ev": 5.37, "percent_with_a_gap": 100.0}, "stacks_in_the_mean": "5 of 16", "partly_crystallised": false, "strongest_bragg_peak_of_the_cations": 0.19, "closest_pair_across_without_hydrogen": {"atoms": "Se–O", "angstrom": 3.02}, "hydrogens_on_no_anion": 0, "oxygens_with_two_or_more_hydrogens": 0, "silicons_with_under_four_anions": 0, "quench_ps": 13.8, "structure_from_learned_potential": {"lattice_angstrom": [[11.46, 0.0, 0.0], [-5.73, 9.924, 0.0], [0.0, 0.0, 27.864]], "sites_fractional": [["Mo", 0.1663, 0.6676, 0.0591], ["Se", 0.833, 0.3334, 0.0001], ["Se", 0.8316, 0.3341, 0.1184], ["Mo", 0.3332, 0.001, 0.0593], ["Se", 0.9995, 0.6676, 0.9997], ["Se", 0.9995, 0.6671, 0.1187], ["Mo", 0.1666, 0.1681, 0.0606], ["Se", 0.833, 0.8348, 0.0005], ["Se", 0.8341, 0.8345, 0.1188], ["Mo", 0.3324, 0.4998, 0.0601], ["Se", 0.0005, 0.168, 0.0013], ["Se", 0.9995, 0.1693, 0.1195], ["Mo", 0.5003, 0.8345, 0.0599], ["Se", 0.1667, 0.5005, 0.0], ["Se", 0.1667, 0.5021, 0.1185], ["Mo", 0.4998, 0.3342, 0.0596], ["Se", 0.1661, 0.0022, 0.0005], ["Se", 0.1669, 0.0004, 0.119], ["Mo", 0.6671, 0.6671, 0.0602], ["Se", 0.3321, 0.3335, 0.0006], ["Se", 0.3338, 0.3348, 0.1197], ["Mo", 0.8332, 0.0015, 0.0602], ["Se", 0.4996, 0.6659, 0.0018], ["Se", 0.4995, 0.6671, 0.1194], ["Mo", 0.666, 0.1669, 0.0594], ["Se", 0.3342, 0.8345, 0.0], ["Se", 0.3326, 0.8339, 0.1188], ["Mo", 0.8328, 0.5008, 0.0592], ["Se", 0.4997, 0.1676, 1.0], ["Se", 0.4994, 0.1673, 0.1187], ["Mo", 0.0002, 0.8344, 0.0595], ["Se", 0.6663, 0.5011, 0.0002], ["Se", 0.6666, 0.5006, 0.1191], ["Mo", 0.9997, 0.3347, 0.0597], ["Se", 0.667, 0.0005, 0.0003], ["Se", 0.6661, 0.0009, 0.1193], ["Ge", 0.1147, 0.2164, 0.8588], ["O", 0.1167, 0.9511, 0.2808], ["O", 0.5892, 0.5908, 0.2877], ["O", 0.9979, 0.8159, 0.3762], ["O", 0.6826, 0.2427, 0.354], ["Si", 0.0196, 0.0029, 0.782], ["Ge", 0.9243, 0.126, 0.6137], ["O", 0.3873, 0.3295, 0.6088], ["Si", 0.3217, 0.8499, 0.6947], ["Ge", 0.6654, 0.6018, 0.6961], ["Si", 0.4755, 0.7119, 0.5795], ["O", 0.9952, 0.2313, 0.3795], ["O", 0.8288, 0.0745, 0.5602], ["Si", 0.6119, 0.0343, 0.7185], ["O", 0.004, 0.0281, 0.2159], ["O", 0.1886, 0.4892, 0.4049], ["O", 0.2492, 0.9335, 0.8945], ["Si", 0.4737, 0.7959, 0.8488], ["O", 0.4038, 0.6675, 0.6305], ["O", 0.424, 0.7148, 0.3675], ["Si", 0.0541, 0.1283, 0.3752], ["O", 0.1938, 0.7961, 0.527], ["O", 0.2348, 0.1742, 0.8782], ["O", 0.0676, 0.007, 0.7272], ["O", 0.1178, 0.4909, 0.2997], ["Si", 0.7588, 0.3991, 0.3686], ["O", 0.059, 0.1546, 0.8004], ["O", 0.9939, 0.0505, 0.3255], ["O", 0.4942, 0.5813, 0.5606], ["O", 0.6654, 0.8716, 0.4022], ["O", 0.2093, 0.4503, 0.5923], ["O", 0.9867, 0.4318, 0.8499], ["O", 0.8066, 0.5924, 0.7131], ["O", 0.0552, 0.6306, 0.7525], ["O", 0.6298, 0.8305, 0.5798], ["O", 0.0746, 0.1336, 0.5962], ["Ge", 0.9922, 0.8213, 0.3133], ["O", 0.4267, 0.1307, 0.8297], ["O", 0.8739, 0.3142, 0.543], ["O", 0.8535, 0.5017, 0.5003], ["Si", 0.566, 0.853, 0.3569], ["O", 0.6298, 0.5094, 0.4962], ["O", 0.5184, 0.4433, 0.6915], ["Si", 0.191, 0.0298, 0.6923], ["Si", 0.6033, 0.5197, 0.336], ["O", 0.7922, 0.4379, 0.8935], ["Ge", 0.6727, 0.7346, 0.4265], ["O", 0.2961, 0.1926, 0.6897], ["O", 0.8309, 0.7864, 0.2992], ["O", 0.7276, 0.4867, 0.3313], ["Si", 0.5206, 0.118, 0.4792], ["O", 0.6927, 0.9617, 0.7382], ["O", 0.4823, 0.935, 0.6869], ["Si", 0.1763, 0.5979, 0.7397], ["O", 0.8542, 0.9035, 0.7867], ["Ge", 0.2209, 0.5964, 0.6342], ["Ge", 0.2772, 0.665, 0.3987], ["O", 0.3557, 0.3957, 0.5108], ["O", 0.9606, 0.268, 0.6442], ["Si", 0.0657, 0.9867, 0.5917], ["O", 0.0496, 0.5392, 0.6144], ["O", 0.5357, 0.6545, 0.4676], ["O", 0.9283, 0.4516, 0.365], ["O", 0.695, 0.1562, 0.6812], ["Ge", 0.0591, 0.5905, 0.3233], ["O", 0.7192, 0.4241, 0.4213], ["O", 0.2599, 0.4726, 0.2283], ["Si", 0.7018, 0.4268, 0.479], ["Ge", 0.0889, 0.1033, 0.2706], ["Ge", 0.3389, 0.2197, 0.3327], ["O", 0.1079, 0.5428, 0.5102], ["O", 0.3685, 0.7146, 0.5417], ["O", 0.6271, 0.8343, 0.3076], ["Ge", 0.9315, 0.4033, 0.648], ["Ge", 0.7331, 0.1477, 0.5453], ["O", 0.0556, 0.2444, 0.2647], ["O", 0.7999, 0.4462, 0.7967], ["O", 0.245, 0.7632, 0.6478], ["O", 0.1733, 0.704, 0.3645], ["Si", 0.696, 0.8418, 0.7682], ["Si", 0.5502, 0.099, 0.8212], ["O", 0.4668, 0.3815, 0.3459], ["O", 0.9909, 0.6705, 0.2928], ["O", 0.6476, 0.7063, 0.7368], ["Si", 0.6485, 0.2203, 0.6383], ["O", 0.6355, 0.6172, 0.3815], ["O", 0.4139, 0.1186, 0.3376], ["Si", 0.6872, 0.7528, 0.2787], ["O", 0.579, 0.7924, 0.8099], ["O", 0.1606, 0.0009, 0.5473], ["Ge", 0.7654, 0.8365, 0.6133], ["Si", 0.431, 0.3026, 0.6619], ["O", 0.6227, 0.0656, 0.4973], ["O", 0.2673, 0.9514, 0.7105], ["Si", 0.2412, 0.6935, 0.5091], ["Ge", 0.3269, 0.4113, 0.574], ["O", 0.3663, 0.038, 0.497], ["O", 0.541, 0.9788, 0.3511], ["Si", 0.5046, 0.5324, 0.5041], ["O", 0.0054, 0.4176, 0.2174], ["O", 0.8994, 0.3983, 0.7099], ["Ge", 0.8842, 0.5172, 0.7432], ["O", 0.9105, 0.8659, 0.581], ["O", 0.1054, 0.8959, 0.4611], ["Si", 0.1095, 0.3983, 0.2521], ["O", 0.9293, 0.3512, 0.4542], ["O", 0.3015, 0.7362, 0.455], ["O", 0.7729, 0.3694, 0.6266], ["O", 0.6949, 0.7882, 0.2221], ["Si", 0.5344, 0.1115, 0.3655], ["O", 0.1253, 0.9642, 0.6409], ["O", 0.6189, 0.1303, 0.59], ["O", 0.534, 0.7951, 0.9016], ["Si", 0.823, 0.3793, 0.8447], ["O", 0.175, 0.5192, 0.6911], ["Ge", 0.2576, 0.048, 0.8513], ["O", 0.5696, 0.0919, 0.7643], ["O", 0.2176, 0.1937, 0.3765], ["O", 0.2013, 0.3918, 0.8684], ["Ge", 0.1668, 0.507, 0.84], ["O", 0.1128, 0.9601, 0.8145], ["O", 0.5111, 0.1111, 0.422], ["O", 0.6005, 0.2749, 0.4971], ["O", 0.1828, 0.4981, 0.7792], ["O", 0.8305, 0.9803, 0.6499], ["O", 0.9669, 0.1401, 0.8935], ["O", 0.3051, 0.7495, 0.7396], ["O", 0.8319, 0.7809, 0.4496], ["O", 0.6993, 0.2165, 0.8427], ["O", 0.9945, 0.024, 0.4195], ["O", 0.3115, 0.6736, 0.8511], ["O", 0.2694, 0.2148, 0.2767], ["O", 0.6959, 0.6779, 0.6396], ["Si", 0.207, 0.9344, 0.5067], ["O", 0.5176, 0.2289, 0.6528], ["O", 0.4926, 0.9478, 0.8448], ["Si", 0.9487, 0.4341, 0.5047], ["Ge", 0.0176, 0.3782, 0.402], ["Si", 0.9835, 0.8783, 0.4267], ["H", 0.0207, 0.9542, 0.2112], ["H", 0.9476, 0.3416, 0.1976], ["H", 0.7762, 0.8712, 0.214], ["H", 0.3196, 0.4433, 0.2406], ["H", 0.3188, 0.9113, 0.8879], ["H", 0.891, 0.0852, 0.873], ["H", 0.6994, 0.3932, 0.9033], ["H", 0.4896, 0.7117, 0.9191]]}, "structure_after_r2scan": {"lattice_angstrom": [[11.46, 0.0, 0.0], [-5.73, 9.924, 0.0], [0.0, 0.0, 27.864]], "sites_fractional": [["Mo", 0.1806, 0.6726, 0.059], ["Se", 0.8472, 0.3382, 0.9997], ["Se", 0.8462, 0.3385, 0.1185], ["Mo", 0.3469, 0.0054, 0.0594], ["Se", 0.0136, 0.6723, 0.9993], ["Se", 0.0141, 0.672, 0.1189], ["Mo", 0.1809, 0.1724, 0.0607], ["Se", 0.8471, 0.8394, 0.0], ["Se", 0.8483, 0.8392, 0.1188], ["Mo", 0.3461, 0.5043, 0.0601], ["Se", 0.0158, 0.173, 0.001], ["Se", 0.0138, 0.1744, 0.1196], ["Mo", 0.514, 0.839, 0.0596], ["Se", 0.1811, 0.5056, 0.9995], ["Se", 0.1805, 0.507, 0.1189], ["Mo", 0.5138, 0.339, 0.0599], ["Se", 0.1802, 0.0069, 0.0002], ["Se", 0.1807, 0.0045, 0.1195], ["Mo", 0.6809, 0.6719, 0.06], ["Se", 0.3463, 0.3379, 0.0004], ["Se", 0.3477, 0.3392, 0.1202], ["Mo", 0.8476, 0.0064, 0.0598], ["Se", 0.513, 0.6699, 0.0014], ["Se", 0.5132, 0.6717, 0.1195], ["Mo", 0.68, 0.1711, 0.0594], ["Se", 0.348, 0.8396, 0.9996], ["Se", 0.3468, 0.8386, 0.119], ["Mo", 0.8471, 0.5058, 0.0592], ["Se", 0.5136, 0.1725, 0.9998], ["Se", 0.5136, 0.1715, 0.1191], ["Mo", 0.0143, 0.8389, 0.0594], ["Se", 0.6799, 0.5054, 0.0001], ["Se", 0.6812, 0.5056, 0.1195], ["Mo", 0.0145, 0.3399, 0.0594], ["Se", 0.681, 0.0053, 0.9998], ["Se", 0.6803, 0.0053, 0.1194], ["Ge", 0.1074, 0.2132, 0.8586], ["O", 0.1163, 0.9519, 0.2829], ["O", 0.5868, 0.5881, 0.2886], ["O", 0.9956, 0.813, 0.3769], ["O", 0.6798, 0.2422, 0.3551], ["Si", 0.0121, 0.0017, 0.7813], ["Ge", 0.9211, 0.1253, 0.6141], ["O", 0.3849, 0.327, 0.6075], ["Si", 0.3154, 0.8494, 0.6942], ["Ge", 0.6612, 0.6003, 0.6956], ["Si", 0.4717, 0.7099, 0.5799], ["O", 0.9958, 0.2307, 0.3816], ["O", 0.8244, 0.0724, 0.561], ["Si", 0.6055, 0.0324, 0.718], ["O", 0.0001, 0.0272, 0.2173], ["O", 0.1878, 0.4899, 0.4072], ["O", 0.234, 0.9225, 0.8917], ["Si", 0.4678, 0.7939, 0.8486], ["O", 0.3994, 0.6655, 0.6309], ["O", 0.4227, 0.7142, 0.3684], ["Si", 0.0527, 0.1263, 0.3758], ["O", 0.1923, 0.7957, 0.5282], ["O", 0.228, 0.1706, 0.8767], ["O", 0.0613, 0.0082, 0.7263], ["O", 0.1214, 0.489, 0.304], ["Si", 0.7577, 0.3989, 0.3691], ["O", 0.0495, 0.152, 0.8001], ["O", 0.9901, 0.0485, 0.3264], ["O", 0.4912, 0.5796, 0.5612], ["O", 0.6648, 0.87, 0.4021], ["O", 0.2067, 0.4489, 0.5921], ["O", 0.98, 0.4276, 0.8483], ["O", 0.8025, 0.591, 0.7119], ["O", 0.0504, 0.6311, 0.751], ["O", 0.6256, 0.8292, 0.5802], ["O", 0.0708, 0.1334, 0.5954], ["Ge", 0.9902, 0.8202, 0.3139], ["O", 0.4185, 0.1265, 0.8288], ["O", 0.8723, 0.3117, 0.5427], ["O", 0.8497, 0.5002, 0.5017], ["Si", 0.5652, 0.8515, 0.3569], ["O", 0.6264, 0.5079, 0.4965], ["O", 0.5143, 0.4421, 0.6899], ["Si", 0.1844, 0.029, 0.6919], ["Si", 0.6012, 0.517, 0.3365], ["O", 0.79, 0.4418, 0.8919], ["Ge", 0.6706, 0.7326, 0.4265], ["O", 0.2915, 0.1913, 0.6888], ["O", 0.8271, 0.782, 0.3018], ["O", 0.7283, 0.4882, 0.3322], ["Si", 0.5177, 0.1162, 0.479], ["O", 0.6836, 0.9563, 0.7366], ["O", 0.4756, 0.9365, 0.6857], ["Si", 0.1717, 0.5975, 0.7396], ["O", 0.8468, 0.9007, 0.7851], ["Ge", 0.2167, 0.5956, 0.6343], ["Ge", 0.2756, 0.6651, 0.3992], ["O", 0.3528, 0.3961, 0.5104], ["O", 0.9588, 0.2674, 0.6446], ["Si", 0.0617, 0.9864, 0.5909], ["O", 0.0458, 0.5366, 0.6138], ["O", 0.5346, 0.6558, 0.4684], ["O", 0.9265, 0.4501, 0.3652], ["O", 0.6912, 0.1537, 0.6805], ["Ge", 0.0594, 0.59, 0.3231], ["O", 0.7192, 0.4249, 0.4219], ["O", 0.2588, 0.4712, 0.2308], ["Si", 0.6991, 0.4259, 0.4794], ["Ge", 0.0861, 0.1027, 0.2714], ["Ge", 0.3368, 0.216, 0.3324], ["O", 0.1051, 0.5424, 0.5104], ["O", 0.3654, 0.7123, 0.5418], ["O", 0.625, 0.8308, 0.3078], ["Ge", 0.9275, 0.4016, 0.6477], ["Ge", 0.7301, 0.1464, 0.5451], ["O", 0.0544, 0.2443, 0.2671], ["O", 0.7935, 0.4433, 0.7955], ["O", 0.24, 0.7621, 0.6472], ["O", 0.1702, 0.7027, 0.3656], ["Si", 0.6883, 0.8386, 0.7676], ["Si", 0.5437, 0.097, 0.8208], ["O", 0.4676, 0.3759, 0.3465], ["O", 0.9912, 0.6705, 0.2931], ["O", 0.6406, 0.7026, 0.7362], ["Si", 0.6444, 0.2181, 0.6379], ["O", 0.6279, 0.6103, 0.3832], ["O", 0.4109, 0.1139, 0.3373], ["Si", 0.6858, 0.7496, 0.2789], ["O", 0.5718, 0.7891, 0.809], ["O", 0.1572, 0.0006, 0.5468], ["Ge", 0.7624, 0.8362, 0.6132], ["Si", 0.4268, 0.3004, 0.6611], ["O", 0.6203, 0.0643, 0.4971], ["O", 0.2592, 0.9492, 0.7101], ["Si", 0.2384, 0.6929, 0.5094], ["Ge", 0.3229, 0.4087, 0.5736], ["O", 0.3638, 0.0365, 0.4974], ["O", 0.5415, 0.9782, 0.3513], ["Si", 0.5021, 0.5323, 0.5043], ["O", 0.0051, 0.4275, 0.2244], ["O", 0.8942, 0.397, 0.7093], ["Ge", 0.8795, 0.5159, 0.7429], ["O", 0.9063, 0.8662, 0.5802], ["O", 0.1028, 0.8916, 0.4615], ["Si", 0.1093, 0.3985, 0.2545], ["O", 0.9268, 0.3532, 0.4539], ["O", 0.2987, 0.7375, 0.4554], ["O", 0.7694, 0.3665, 0.6256], ["O", 0.6944, 0.7828, 0.2225], ["Si", 0.5322, 0.1094, 0.3654], ["O", 0.1201, 0.9637, 0.6403], ["O", 0.6147, 0.1289, 0.5893], ["O", 0.5303, 0.7968, 0.9009], ["Si", 0.8168, 0.3777, 0.8442], ["O", 0.1708, 0.5187, 0.6909], ["Ge", 0.2493, 0.0432, 0.8504], ["O", 0.5648, 0.0912, 0.7637], ["O", 0.2163, 0.1912, 0.3765], ["O", 0.1964, 0.3891, 0.8665], ["Ge", 0.1608, 0.5051, 0.8399], ["O", 0.1045, 0.9574, 0.8131], ["O", 0.5062, 0.1071, 0.4219], ["O", 0.5974, 0.2732, 0.4967], ["O", 0.1753, 0.4967, 0.7788], ["O", 0.8282, 0.9791, 0.6501], ["O", 0.9622, 0.1418, 0.8943], ["O", 0.3005, 0.7494, 0.7388], ["O", 0.8295, 0.7781, 0.4497], ["O", 0.692, 0.2156, 0.842], ["O", 0.9942, 0.0224, 0.4204], ["O", 0.3057, 0.6718, 0.8499], ["O", 0.2674, 0.2133, 0.2769], ["O", 0.6935, 0.6777, 0.6393], ["Si", 0.2046, 0.9327, 0.507], ["O", 0.5137, 0.227, 0.6523], ["O", 0.4879, 0.9461, 0.8437], ["Si", 0.946, 0.4333, 0.5048], ["Ge", 0.0171, 0.3787, 0.4021], ["Si", 0.9814, 0.8759, 0.4271], ["H", 0.0229, 0.959, 0.2092], ["H", 0.9589, 0.375, 0.1965], ["H", 0.7738, 0.8647, 0.2124], ["H", 0.3121, 0.4296, 0.2374], ["H", 0.3142, 0.9148, 0.8918], ["H", 0.8833, 0.085, 0.8754], ["H", 0.6984, 0.4071, 0.902], ["H", 0.4969, 0.7151, 0.9193]]}, "definitions": "The barrier for holes is the channel's valence edge less the insulator's, and that for electrons is the insulator's conduction edge less the channel's. By our own rule, the glass's valence edge passes over one filled level for every 20 anions, which in oxides usually puts it 0.2 to 0.7 eV under the highest, and with nitrogen can put it further. Its conduction edge passes over up to as many empty levels that are spread over fewer than ten atoms.", "notes_on_the_results": {"caveats": ["The barriers rest on the dipoles of the film's faces, which the potential and the assumed amount of hydrogen set, and the standard errors leave that out. The potential feels no long-range field, and nothing keeps a film unpolarised. So a stack's barriers are for the film's middle, between faces whose own can differ by up to 1 eV in the stacks that count. An insulator that is grown on a sheet may meet it quite differently, and its screening of the sheet's gap isn't included."]}, "run_times": ["r²SCAN and HSE06 on the channel in our DFT code, 2 runs (3 to 12 atoms): 10 to 58 s each on 16 vCPUs (AMD EPYC).", "melt, quench and vibrations of the glass with PET-MAD, 6 runs (114 atoms): 1,279 to 2,424 s each on 4 vCPUs (AMD EPYC, Intel Xeon).", "r²SCAN relaxation of the glass in our DFT code, 6 runs (114 atoms): 92 to 279 s each on 16 vCPUs (AMD EPYC, Intel Xeon).", "levels of the glass in our DFT code, once with HSE06 and twice with dielectric-dependent PBE0, 6 runs (114 atoms): 265 to 495 s each on 16 vCPUs (AMD EPYC, Intel Xeon).", "melt and quench of the film with PET-MAD, 16 runs (147 atoms): 1,094 to 2,030 s each on 4 vCPUs (AMD EPYC, Intel Xeon).", "relaxation of the sheet on the film with PET-MAD and D3, 16 runs (183 atoms): 310 to 762 s each on 4 vCPUs (AMD EPYC, Intel Xeon).", "r²SCAN+rVV10 relaxation of the stack in our DFT code, 16 runs (183 atoms): 74 to 275 s each on 16 vCPUs (AMD EPYC)."]}